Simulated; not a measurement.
{"formula": "C12H14N4O6", "space_group": "P-1", "property": "relaxed structure and formation energy", "method": {"name": "r²SCAN+rVV10", "program": "dft", "known_error": "On molecular and organic crystals with hydrogen in our tests, none with a Hubbard U, it put 14 formation energies 0.1 eV per atom below their measured enthalpies, and made volumes 5% too small, on average. Its competing phases and elements may have used any of our builds. Put on one zero, their energies agreed within 0.13 meV per atom in nine of ten, but about one magnetic run in fifty ended in another state."}, "notes": ["The hull is built from a list of measured and predicted phases of these elements, in the same method. Most of those were relaxed by a learned potential and then loosely by DFT, which in a few left the potential's cell as it was.", "The formation energy leaves out zero-point energy, which matters with so much hydrogen.", "The cohesive energy is relative to free atoms, and not to free molecules.", "An organic compound can lie far above the hull and still keep, since its bonds change only over high barriers.", "The groups are judged by their atoms' distances, and leave out bonds to metals.", "A label such as C1 counts that element's sites, in the structure's order.", "The formation energy is relative to graphite, H₂ molecules, O₂ molecules and N₂ molecules.", "Our list of phases has no other structure of this formula, so none was compared.", "In a crystal of molecules, the gap in r²SCAN+rVV10 was typically 35 to 45% narrower than by G₀W₀ in our tests."], "values": {"formation_energy_eV_per_atom": -0.403, "energy_above_hull_meV_per_atom": 200, "cohesive_energy_eV_per_atom": 4.89, "band_gap_eV": 2.8, "gap_is_direct": false, "least_direct_gap_eV": 2.92, "density_g_per_cm3": 1.57, "volume_Å3_per_atom": 9.12, "magnetic_order": "none", "covalent_groups_of_non_metals_per_formula_unit": {"C8H10N4O2": 1, "C4H4O4": 1}, "dimensions_of_bonding": 0, "is_polar": false, "nearest_neighbours_Å": {"H–O": 1.01, "C–H": 1.08, "C–O": 1.22, "C–N": 1.34}, "neighbours": {"C1": "1 O at 1.23 Å, 1 N at 1.41 Å and 1 C at 1.42 Å", "C2": "2 N at 1.36 Å and 1 C at 1.38 Å", "C3": "1 N at 1.37 Å and 2 C at 1.38 and 1.42 Å", "C4 and C8": "1 H at 1.08 to 1.09 Å and 2 C at 1.33 to 1.49 Å (C–C–C 123 to 127°)", "C5 and C11": "2 O at 1.22 to 1.32 Å (123 to 125° apart) and 1 C at 1.47 to 1.49 Å", "C6": "1 H at 1.08 Å and 2 N at 1.34 Å (N–C–N 112°)", "C7, C10 and C12": "3 H at 1.08 to 1.09 Å and 1 N at 1.45 to 1.46 Å", "C9": "1 O at 1.22 Å and 2 N at 1.39 and 1.40 Å", "H1": "1 O at 1.03 Å, facing 1 N at 1.64 Å (O–H···N 176°)", "H2, H3, H4, H5, H6, H7, H8, H9, H10, H11, H12 and H13": "1 C at 1.08 to 1.09 Å", "H14": "1 O at 1.01 Å, facing 1 O at 1.62 Å (O–H···O 174°)", "O1 and O6": "1 H at 1.01 to 1.03 Å and 1 C at 1.32 Å", "O2, O3, O4 and O5": "1 C at 1.22 to 1.23 Å", "N1": "2 C at 1.34 and 1.36 Å (104° apart)", "N2 and N3": "3 C at 1.36 to 1.46 Å", "N4": "3 C (1 at 1.34, 1 at 1.37 and 1 at 1.45 Å)"}, "lowest_mixture_of_other_formulas": [{"formula": "NH4CH2O2N", "space_group": "Ibam", "share_of_atoms": 0.458, "formation_energy_eV_per_atom": -0.731, "structure_is_from": "the Materials Project"}, {"formula": "NH4HCO3", "space_group": "Pccn", "share_of_atoms": 0.278, "formation_energy_eV_per_atom": -0.965, "structure_is_from": "the Materials Project"}, {"formula": "C", "share_of_atoms": 0.264}], "energy_above_that_mixture_meV_per_atom": 200}, "structure": {"cell": {"a": 7.616, "b": 7.906, "c": 11.952, "alpha": 78.5, "beta": 77.62, "gamma": 70.61}, "sites": [["C", "2i", 0.0212, 0.3926, 0.3031], ["C", "2i", 0.0261, 0.7366, 0.492], ["C", "2i", 0.0776, 0.2608, 0.3984], ["C", "2i", 0.1335, 0.7287, 0.9373], ["C", "2i", 0.1421, 0.8307, 0.8182], ["C", "2i", 0.2152, 0.0299, 0.516], ["C", "2i", 0.2184, 0.3244, 0.7521], ["C", "2i", 0.2297, 0.7289, 0.0181], ["C", "2i", 0.2531, 0.4628, 0.5524], ["C", "2i", 0.2945, 0.6063, 0.3491], ["C", "2i", 0.3457, 0.8492, 0.0055], ["C", "2i", 0.3861, 0.0532, 0.313], ["H", "2i", 0.017, 0.0359, 0.7184], ["H", "2i", 0.0485, 0.6375, 0.9522], ["H", "2i", 0.1156, 0.3409, 0.8306], ["H", "2i", 0.1985, 0.6301, 0.2881], ["H", "2i", 0.2253, 0.6353, 0.0975], ["H", "2i", 0.2389, 0.1944, 0.7261], ["H", "2i", 0.3171, 0.9068, 0.5473], ["H", "2i", 0.3307, 0.0317, 0.2421], ["H", "2i", 0.3511, 0.3322, 0.7674], ["H", "2i", 0.359, 0.7147, 0.3306], ["H", "2i", 0.4039, 0.4773, 0.3421], ["H", "2i", 0.4563, 0.1572, 0.2823], ["H", "2i", 0.4841, 0.9284, 0.3475], ["H", "2i", 0.4762, 0.1038, 0.9217], ["O", "2i", 0.0007, 0.9796, 0.8036], ["O", "2i", 0.1024, 0.3951, 0.2024], ["O", "2i", 0.2662, 0.7684, 0.7408], ["O", "2i", 0.3495, 0.9738, 0.9252], ["O", "2i", 0.3962, 0.3364, 0.5333], ["O", "2i", 0.4464, 0.8105, 0.0894], ["N", "2i", 0.0583, 0.1196, 0.5815], ["N", "2i", 0.1448, 0.4704, 0.6626], ["N", "2i", 0.1895, 0.6025, 0.4663], ["N", "2i", 0.232, 0.1095, 0.4061]], "relaxed_in": "r²SCAN+rVV10", "before_relaxation": {"source": "a measured one from the Crystallography Open Database", "space_group": "P-1", "cell": {"a": 7.976, "b": 8.067, "c": 12.162, "alpha": 77.59, "beta": 77.68, "gamma": 69.92}, "sites": [["C", "2i", 0.0024, 0.4009, 0.3066], ["C", "2i", 0.0347, 0.7293, 0.4912], ["C", "2i", 0.061, 0.2698, 0.4014], ["C", "2i", 0.1478, 0.7324, 0.9386], ["C", "2i", 0.1567, 0.8321, 0.82], ["C", "2i", 0.1994, 0.0432, 0.517], ["C", "2i", 0.2308, 0.3224, 0.7505], ["C", "2i", 0.2356, 0.735, 0.0186], ["C", "2i", 0.2586, 0.4594, 0.5508], ["C", "2i", 0.2958, 0.5971, 0.3512], ["C", "2i", 0.3491, 0.8508, 0.0067], ["C", "2i", 0.3613, 0.067, 0.3171], ["H", "2i", 0.02, 0.017, 0.7378], ["H", "2i", 0.0727, 0.6609, 0.9582], ["H", "2i", 0.1359, 0.3146, 0.813], ["H", "2i", 0.2201, 0.5982, 0.2992], ["H", "2i", 0.2251, 0.6588, 0.0871], ["H", "2i", 0.2798, 0.2112, 0.7211], ["H", "2i", 0.2851, 0.9394, 0.5446], ["H", "2i", 0.3147, 0.0558, 0.2535], ["H", "2i", 0.3243, 0.3469, 0.7763], ["H", "2i", 0.3349, 0.7012, 0.3292], ["H", "2i", 0.3992, 0.4918, 0.3495], ["H", "2i", 0.4229, 0.1552, 0.294], ["H", "2i", 0.4443, 0.9541, 0.3436], ["H", "2i", 0.4918, 0.1232, 0.9245], ["O", "2i", 0.0159, 0.975, 0.8056], ["O", "2i", 0.0785, 0.406, 0.2077], ["O", "2i", 0.276, 0.7776, 0.7449], ["O", "2i", 0.3547, 0.9706, 0.9259], ["O", "2i", 0.3959, 0.3357, 0.5319], ["O", "2i", 0.4399, 0.8161, 0.09], ["N", "2i", 0.0504, 0.1289, 0.5823], ["N", "2i", 0.1581, 0.4666, 0.6604], ["N", "2i", 0.1942, 0.5973, 0.4663], ["N", "2i", 0.2129, 0.1214, 0.4085]]}}, "measured": ["Measured at an unlisted temperature: a = 7.976 Å, b = 8.067 Å, c = 12.162 Å, α = 77.59°, β = 77.68° and γ = 69.92° (Leyssens et al., Crystal Growth & Design, 2012; COD 4505576). The relaxed volume is 7.5% smaller. In the measured cell, the relaxed fractional coordinates put every atom but H within 0.20 Å of its measured place, and every H within 0.39 Å. A measured place of H is often rough, above all where it was found with X-rays, which hardly see H and put it too near the atom that it is bonded to."], "notes_on_the_results": {"notes": ["DFT reaches this structure both by itself and after a learned potential has taken the relaxation's first steps. No distortion of lower symmetry was looked for, except any that an order of spins or orbitals brings, so the crystal may be unstable against one.", "Its volume ends 7% smaller than in the measured structure from which it began. The calculation leaves out thermal and zero-point expansion.", "The strongest bonds, judged by their lengths, form separate C₈H₁₀O₂N₄ and C₄H₄O₄ groups, and the shortest contact between those is H–O at 1.62 Å. That joins two of one kind of part, and not parts of different kinds. Between atoms other than H it is O–O at 2.62 Å.", "No moments survive from a start with parallel spins.", "The band gap is indirect, from Γ to the zone-boundary point k = (0.5, 0.5, 0.5). The least direct gap lies at a point near k = (0.47, 0.17, 0.25). Here k is in the reciprocal axes of the conventional cell."]}, "run_times": {"relaxation_and_ground_state": ["The learned potential PET-MAD, first guess at the structure, which DFT may not use (72 atoms): 90 s on 4 vCPUs (AMD EPYC).", "r²SCAN+rVV10 single point, 2 runs (72 atoms, 18 k-points, spin-polarised): 29 to 38 s each on 16 vCPUs (Intel Xeon).", "r²SCAN+rVV10 relaxation, 4 runs (72 atoms): from 33 s (75 k-points, 2 steps) to 1.8 min (18 k-points, 16 steps) on 16 vCPUs (Intel Xeon), summing to 4.2 min.", "r²SCAN+rVV10 single point with band energies, 3 runs (72 atoms, 18 k-points): from 23 s (bands at 15 k-points) to 56 s (bands at 88 k-points) on 16 vCPUs, summing to 2.0 min.", "Together these used 2.1 vCPU-hours."]}}